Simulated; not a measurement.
{"formula": "CuCdAlTe3", "space_group": "Cm", "property": "lattice thermal conductivity", "of": {"temperature_K": 300}, "method": {"name": "the phonons' Boltzmann equation with three-phonon, four-phonon and isotope scattering, and wave-like tunnelling between branches, on forces from r²SCAN+rVV10", "program": "The DFT code, phono3py 4.13 and FourPhonon 1.3, with our own scripts for the force constants", "known_error": "In our test of r²SCAN near 300 K on 44 crystals that are bonded in three dimensions, it lay typically 13% above single crystals' measured values and 50% above polycrystals', and one in ten was off by a factor of 2."}, "notes": ["The crystal is taken as perfectly ordered, and any mixing of its elements on one kind of site, as in a solid solution, would usually lower the conductivity, and greatly if their masses differ widely.", "The conductivity is a mean over directions, for the perfect lattice as it is at 0 K, whether or not that survives to this temperature.", "The force constants were fitted to the forces in 244 randomly displaced supercells, with Born charges found by perturbation theory with r²SCAN.", "The strongest bonds set the cubic forces' share, which says little of a loosely held atom.", "The carriers' medians are weighted by the heat that each mode carries, and that of the free path needn't be the product of the other two. These medians follow whichever modes still carry the heat, so more scattering can raise them.", "Branches are counted from the lowest at each wavevector.", "The phonons' mesh has 2,210 wavevectors, and a listed mode's share of the heat is that of all its equivalent wavevectors together. The modes nearest Γ also stand for the longer waves that the mesh misses, so their shares, and those of the lowest frequencies, depend on the mesh. The four-phonon rates are sampled at random, so the lifetime and share of a mode that is scattered mostly that way can be far off.", "Tunnelling between branches is in the conductivity, and is left out of the shares of the heat and of the medians.", "The grains' walls are taken to scatter every phonon. The values by axis within one grain have the bulk crystal's tunnelling.", "An element's sites are numbered in the order in which the structure lists them.", "Wavevectors q are in the reciprocal axes of the conventional cell.", "The values leave out spin–orbit coupling.", "The remaining notes are on the crystal's structure and ground state.", "r²SCAN+rVV10 puts Cu's and Ag's filled d levels too high, so such a compound's gap is typically 0.6 to 1.1 eV too narrow, and can close."], "structure": {"cell": {"a": 14.451, "b": 4.342, "c": 6.21, "beta": 115.33}, "sites": [["Cu", "2a", 0, 0, 0], ["Cd", "2a", 0.3326, 0, 0.3168], ["Al", "2a", 0.6598, 0, 0.6341], ["Te", "2a", 0.1513, 0, 0.8802], ["Te", "2a", 0.5046, 0, 0.2199], ["Te", "2a", 0.8347, 0, 0.606]], "relaxed_in": "r²SCAN+rVV10", "starting_structure": "a calculated one, made by putting other elements into a structure from the Materials Project or the Crystallography Open Database and relaxing it with the learned potential PET-OMat"}, "values": {"conductivity_W_per_m_K": 5.5, "conductivity_by_axis_W_per_m_K": {"a": 5.0, "b": 6.3, "c": 5.3}, "isotopically_pure_conductivity_W_per_m_K": 5.6, "conductivity_in_100_nm_grains_W_per_m_K": 2.6, "conductivity_by_axis_within_one_100_nm_grain_W_per_m_K": {"a": 2.1, "b": 3.5, "c": 2.1}, "frequency_below_which_heat_is_carried_in_100_nm_grains_cm-1": {"50%": 41, "90%": 106}, "percent_of_heat_by_the_lowest_three_branches_in_100_nm_grains": 57, "lattice_thermal_diffusivity_mm2_per_s": 4.1, "isochoric_heat_capacity_MJ_per_m3_K": 1.34, "heat_carriers": {"median_free_path_nm": 140, "median_speed_km_per_s": 1.8, "median_lifetime_ps": 69, "percent_of_heat_capacity_that_carries_half_the_heat": 0.68}, "frequency_below_which_heat_is_carried_cm-1": {"50%": 26, "90%": 76}, "percent_of_heat_by_frequency_cm-1": {"0 to 20": 37, "20 to 40": 37, "40 to 60": 12, "60 to 80": 6, "80 to 100": 3, "100 to 120": 2, "over 120": 3}, "percent_of_heat_by_branch": {"1": 29, "2": 29, "3": 18, "4": 7, "5": 2, "6": 3, "7 to 18": 11}, "modes_that_carry_the_most_heat": [{"branch": 2, "at": "q = (0, 0, 1/13)", "equivalent_wavevectors": 2, "frequency_cm-1": 9, "speed_km_per_s": 2.1, "lifetime_ps": 830, "percent_of_heat": 2.4}, {"branch": 2, "at": "q = (0, 1/17, 0)", "equivalent_wavevectors": 2, "frequency_cm-1": 10, "speed_km_per_s": 2.2, "lifetime_ps": 620, "percent_of_heat": 2.1}, {"branch": 3, "at": "q = (0, 1/17, 1/13)", "equivalent_wavevectors": 4, "frequency_cm-1": 25, "speed_km_per_s": 3.8, "lifetime_ps": 110, "percent_of_heat": 1.9}, {"branch": 3, "at": "q = (0, 0, 1/13)", "equivalent_wavevectors": 2, "frequency_cm-1": 17, "speed_km_per_s": 3.9, "lifetime_ps": 170, "percent_of_heat": 1.8}, {"branch": 3, "at": "q = (1/5, 0, 0)", "equivalent_wavevectors": 2, "frequency_cm-1": 20, "speed_km_per_s": 3.8, "lifetime_ps": 160, "percent_of_heat": 1.7}, {"branch": 3, "at": "q = (0, 1/17, 0)", "equivalent_wavevectors": 2, "frequency_cm-1": 18, "speed_km_per_s": 3.7, "lifetime_ps": 170, "percent_of_heat": 1.7}, {"branch": 2, "at": "q = (0, 1/17, 1/13)", "equivalent_wavevectors": 4, "frequency_cm-1": 13, "speed_km_per_s": 2.3, "lifetime_ps": 240, "percent_of_heat": 1.6}, {"branch": 2, "at": "q = (1/5, 0, −1/13)", "equivalent_wavevectors": 2, "frequency_cm-1": 10, "speed_km_per_s": 1.9, "lifetime_ps": 550, "percent_of_heat": 1.6}], "heat_capacity_weighted_anharmonic_linewidth_percent_of_frequency": 1.5, "cubic_forces_at_classical_thermal_displacements_percent_of_harmonic": 21, "four_phonon_percent_of_heat_carrying_phonons_scattering": 18, "tunnelling_percent_of_conductivity": 1}, "ground_state": {"method": "r²SCAN+rVV10", "program": "dft", "energy_above_hull_meV_per_atom": 16, "magnetic_order": "none"}, "notes_on_the_results": {"notes": ["The conductivity would be 24% higher without four-phonon scattering, and 1% lower in the relaxation-time approximation.", "Our own correction for the longest sound waves, which phono3py's mesh samples poorly, gives 13% of the conductivity.", "By the fitted force constants, the lowest optical mode at Γ is 40 cm⁻¹, moving the atoms mostly along b, with 50% of its kinetic energy on Te (28% on Te2 and 20% on Te3), 32% on Cd and 18% on Cu; and the lowest mode of the waves that double the cell, at the zone-boundary point q = (1, 0, 0), is 30 cm⁻¹, moving the atoms mostly along b, with 51% of its kinetic energy on Te (37% on Te3 and 11% on Te1) and 44% on Cd. Under 40 cm⁻¹ the fit can be off by tens of cm⁻¹, and can hide a weak instability.", "A separate calculation of its harmonic spectrum, by frozen waves, found no imaginary mode at its own wavevectors."]}, "run_times": {"this_property": ["Drawing of randomly displaced supercells: 1 s on 4 vCPUs (AMD EPYC).", "r²SCAN+rVV10 single point, 172 runs: from 9 s (30 atoms, 9 k-points) to 22 s (30 atoms, 24 k-points) on 16 vCPUs (AMD EPYC), summing to 33 min.", "r²SCAN+rVV10 single point, 76 runs: from 14 s (18 atoms, 12 k-points) to 27 s (18 atoms, 18 k-points) on 4 vCPUs (AMD EPYC), summing to 26 min.", "r²SCAN DFPT permittivity and Born charges with their ground state (6 atoms, 135 k-points, further k-points of its own for the field's response): 32 s on 16 vCPUs (AMD EPYC).", "phono3py and FourPhonon, phonon Boltzmann transport with three-phonon scattering and randomly sampled four-phonon processes, after a fit of force constants to given forces (6 atoms, 2,210 three-phonon q-points): 6.3 min on 16 vCPUs (Intel Xeon).", "Together these used 12 vCPU-hours."]}}